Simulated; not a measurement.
{"formula": "GaN", "space_group": "P6_3mc", "property": "the optical frequencies, with the atoms that move in each", "method": {"name": "lattice dynamics at Γ, starting from the crystal as relaxed in HSEsol", "program": "our DFT code", "run_in": "HSEsol", "as_run": ["Our DFT code calculated the vibrations at Γ by perturbation theory in HSEsol, for the relaxed crystal."], "in_general": "The harmonic frequencies at the zone centre of the primitive cell are calculated in the ground state's own method and magnetic order, for a metal or an insulator. They leave out the longitudinal shift, anharmonicity and the rest of the zone, so they can't show that a crystal is stable. Against 15 or more crystals' measurements, r²SCAN's and HSE06's highest frequency was typically 2 or 3% off, more if soft. Our DFT code gives the force constants, or VASP the forces on displaced atoms, from which our own scripts take them. The scripts impose the crystal's symmetry and the acoustic sum rule, and find the modes."}, "notes": ["Our DFT code calculated the vibrations at Γ by perturbation theory in HSEsol, for the relaxed crystal."], "values": {"lowest_optical_vibration_at_Γ_in_cm⁻¹": 145, "highest_vibration_at_Γ_without_the_longitudinal_shift_in_cm⁻¹": 722}, "structure": {"cell": {"a": 3.161, "c": 5.142}, "sites": [["Ga", "2b", "1/3", "2/3", 0], ["N", "2b", "1/3", "2/3", 0.3771]], "relaxed_in": "HSEsol", "starting_structure": "a calculated one from the Materials Project"}, "notes_on_the_results": {"notes": ["Optical vibrations at Γ in cm⁻¹, each with the element that has the largest share of its kinetic energy: 145 (×2, 88% Ga), 343 (100% Ga), 547 (83% N), 573 (×2, 83% N), 583 (×2, 88% N), 722 (100% N). In a polar crystal these are the transverse frequencies.", "Each element's frequency in cm⁻¹, if one of its atoms moved in every primitive cell, all in step, with the other atoms held, as a root mean square over sites and directions: Ga 257 and N 566. That leaves out the forces between an atom and its own copies, the nearest 3.2 Å away, so an atom that moved alone could be far faster. The root mean square of all the frequencies at Γ, with the three acoustic ones as zero, is 439 cm⁻¹."]}, "run_times": {"this_calculation": ["Our DFT code, HSEsol DFPT Γ-point phonons with their ground state (4 atoms, 486 k-points): 4.0 min on 16 vCPUs (Intel Xeon)."]}}